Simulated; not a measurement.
{"material": "amorphous As₄₀Ge₁₁Te₄₉", "nominal_atomic_percent": {"As": 40.0, "Ge": 11.0, "Te": 49.0}, "how_its_cells_were_made": "A learned potential (a NEP) cooled 6 melts of about 100 atoms (starting temperature 1200 K) at 0.7 K/ps, under 0.3 GPa, and another, PET-MAD, annealed them. VASP, in r²SCAN+rVV10 without spin, then relaxed each glass's atoms and volume at 0 K. The melts were cooled under a load, which was chosen to bring six trial glasses near their measured densities. So fast a quench leaves more disorder than a real glass has, and the composition may really crystallise or unmix.", "cell": "Number 5 of 6. One cell's values scatter about the glass's.", "atoms_in_the_cell": {"As": 40, "Ge": 11, "Te": 49}, "structure": {"method": "A learned potential's quench, last relaxed in r²SCAN+rVV10 by our DFT code.", "cubic_cell_side_angstrom": 14.695, "positions_angstrom": {"As": [[8.23, 5.28, 9.03], [12.15, 4.17, 9.52], [10.86, 5.55, 5.9], [8.6, 6.53, 5.69], [13.46, 12.1, 12.28], [3.45, 9.66, 2.48], [4.96, 12.27, 7.06], [5.08, 2.44, 13.66], [9.77, 11.12, 13.1], [9.48, 5.01, 11.2], [12.82, 0.78, 9.36], [0.59, 3.52, 0.41], [9.22, 13.15, 1.61], [5.19, 14.15, 10.23], [3.37, 13.2, 8.78], [11.91, 7.63, 6.77], [0.22, 5.09, 6.23], [11.42, 11.24, 4.05], [10.68, 13.55, 3.59], [13.79, 3.8, 13.1], [8.78, 7.49, 8.0], [14.69, 9.96, 12.6], [13.84, 11.75, 4.37], [11.27, 13.0, 9.47], [1.68, 11.08, 14.04], [2.83, 12.34, 12.21], [13.32, 2.7, 7.82], [9.84, 10.89, 0.92], [10.94, 10.98, 6.43], [0.1, 9.57, 5.09], [11.48, 13.29, 7.0], [4.18, 13.82, 5.31], [13.49, 11.93, 9.8], [0.91, 3.64, 8.19], [6.43, 2.05, 4.49], [3.23, 12.12, 2.4], [11.42, 2.21, 10.86], [10.72, 13.39, 12.65], [2.31, 12.25, 4.71], [9.38, 8.42, 4.23]], "Ge": [[7.64, 12.38, 12.86], [11.15, 13.89, 0.29], [5.27, 2.84, 2.4], [4.6, 2.46, 7.7], [10.24, 4.4, 7.96], [2.4, 5.19, 3.12], [7.62, 9.79, 0.86], [13.44, 2.37, 1.62], [7.72, 6.25, 1.62], [12.45, 7.03, 12.89], [0.7, 13.63, 12.18]], "Te": [[2.68, 2.63, 3.19], [13.36, 12.85, 1.18], [5.88, 11.54, 14.6], [14.05, 6.76, 8.04], [3.98, 7.44, 11.34], [10.25, 6.74, 2.39], [11.24, 1.78, 0.33], [5.11, 0.64, 0.87], [8.54, 13.88, 5.09], [13.0, 9.09, 14.39], [9.76, 2.03, 7.08], [6.59, 8.36, 10.88], [10.41, 7.47, 11.31], [3.61, 5.82, 9.23], [8.36, 11.39, 6.32], [6.94, 8.86, 3.29], [3.12, 8.98, 14.62], [8.47, 0.17, 13.03], [7.56, 7.64, 14.03], [8.02, 3.64, 0.93], [0.39, 5.85, 1.59], [2.38, 6.38, 5.46], [9.91, 10.7, 9.7], [13.38, 1.26, 5.14], [12.46, 9.5, 9.88], [4.66, 6.03, 1.9], [12.51, 3.58, 3.71], [12.99, 7.8, 4.38], [4.92, 3.5, 10.09], [14.1, 13.07, 6.66], [6.25, 0.4, 7.98], [11.63, 4.94, 14.15], [6.41, 8.62, 8.12], [0.62, 0.5, 10.08], [3.75, 4.66, 14.31], [3.43, 10.3, 6.1], [7.31, 4.76, 12.66], [6.75, 12.03, 10.38], [2.69, 10.97, 9.97], [2.19, 1.76, 6.89], [5.83, 4.06, 6.06], [9.16, 1.39, 9.74], [1.29, 0.51, 14.16], [8.76, 2.84, 3.64], [0.01, 6.06, 12.02], [0.87, 9.28, 2.58], [14.62, 0.2, 2.72], [2.87, 1.99, 12.24], [5.63, 12.84, 3.31]]}}, "density": {"method": "The volume that VASP's r²SCAN+rVV10 gave after the learned potential's quench.", "known_error": "It was about 4% under the measured density in 32 chalcogenide glasses and films.", "g_per_cm3": 5.26}, "thermal_conductivity": {"method": "Calculated by the harmonic theory of Allen and Feldman, in r²SCAN+rVV10 without spin, by our plane-wave PAW DFT code. That relaxed the cell's atoms again at its volume, to 0.003 eV/Å, and found its force constants by perturbation theory, at 300 eV and Γ. They were interpolated to 4×4×4 wavevectors. The long-ranged forces of the Born charges are left out in this cell, where the filled and empty levels at that k-point, which may be a defect's, lie within 0.5 eV, and the levels there are smeared by 0.05 eV. A mode's diffusivity sums its couplings to the others by the heat flux, and we gave that sum's delta function a Gaussian's standard deviation of 0.32 meV, which is four spacings of the lower half of the modes. The modes have Bose–Einstein statistics, and the structure is frozen at every temperature. Anharmonicity, the long free paths of sound waves, any electrons' heat and a film's interfaces are left out.", "known_error": "It usually reads low, and it failed its check on changes. For about 35 chalcogenide glasses and films at room temperature, it gave a median of about 0.75 of the measured value, and 0.6 to 1.15 for eight in ten. Most bulk selenides read about 0.7, as did Ge₂Sb₂Te₅, the best-measured film, while one laboratory's films and two Te-rich glasses mostly read high. It followed the changes among bulk Ge–Ga–Se glasses, but among like tellurides it did worse than assuming none. Other temperatures are unchecked, and many such glasses soften or crystallise below 600 K.", "at_300_k_w_per_m_k": 0.134, "along_x_y_and_z_at_300_k_w_per_m_k": [0.122, 0.125, 0.156], "by_temperature_w_per_m_k": {"100 K": 0.125, "150 K": 0.131, "200 K": 0.133, "250 K": 0.134, "300 K": 0.134, "400 K": 0.135, "500 K": 0.135, "600 K": 0.135}}, "run_times": ["r²SCAN+rVV10 relaxation, perturbation theory and Allen–Feldman sums in our DFT code (100 atoms): 998 s on 16 vCPUs (AMD EPYC)."]}